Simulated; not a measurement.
{"formula": "EuMoO4F", "space_group": "P2_1/c", "property": "lattice thermal conductivity", "of": {"temperature_K": 300}, "method": {"name": "the phonons' Boltzmann equation with three-phonon, four-phonon and isotope scattering but none by spins, and wave-like tunnelling between branches, on forces from r²SCAN", "program": "The DFT code, phono3py 4.13 and FourPhonon 1.3, with our own scripts for the force constants", "known_error": "In our test of r²SCAN near 300 K on 44 crystals that are bonded in three dimensions, it lay typically 13% above single crystals' measured values and 50% above polycrystals', and one in ten was off by a factor of 2. None of those was a metal or a magnet, or held hydrogen."}, "notes": ["The crystal is taken as perfectly ordered, and any mixing of its elements on one kind of site, as in a solid solution, would usually lower the conductivity, and greatly if their masses differ widely.", "The conductivity is a mean over directions, for the perfect lattice as it is at 0 K, whether or not that survives to this temperature.", "The force constants were fitted to the forces in 70 randomly displaced supercells, with Born charges found by perturbation theory with PBEsol+U, on the crystal as relaxed in that, with a U of 8.8 eV on Eu and 4.38 eV on Mo.", "The forces are those of the ferromagnetic state that was calculated, at 0 K. Heat that the spins carry is left out, and so is their scattering of phonons. That scattering would lower the lattice's part, above all where the spins are disordered. In our test at 300 K, MnF₂, MnO and MnTe, and NiO and Fe₂O₃ with a U, came out at 0.7 to 1.4 times their measured conductivities, but Cr₂O₃ at 3.4 times.", "The strongest bonds set the cubic forces' share, which says little of a loosely held atom.", "The carriers' medians are weighted by the heat that each mode carries, and that of the free path needn't be the product of the other two. These medians follow whichever modes still carry the heat, so more scattering can raise them.", "Branches are counted from the lowest at each wavevector.", "The phonons' mesh has 189 wavevectors, and a listed mode's share of the heat is that of all its equivalent wavevectors together. The modes nearest Γ also stand for the longer waves that the mesh misses, so their shares, and those of the lowest frequencies, depend on the mesh. The four-phonon rates are sampled at random, so the lifetime and share of a mode that is scattered mostly that way can be far off.", "Tunnelling between branches is in the conductivity, and is left out of the shares of the heat and of the medians.", "The heat capacity and the diffusivity too are the vibrations' alone.", "Wavevectors q are in the reciprocal axes of the conventional cell.", "The remaining notes are on the crystal's structure and ground state.", "r²SCAN puts Eu's filled 4f levels too high, which narrows the gap of a compound of divalent Eu or closes it, and its volume can be 5% too small. It also binds trivalent Eu too weakly, by about 0.6 eV for each Eu atom beyond its usual error, in our test against measurement.", "Beside the open 4f shell of trivalent Ce, Eu or Yb, the gap in r²SCAN usually opens at the 4f levels, and was 4 to 8 times too narrow in our tests on five oxides.", "r²SCAN can choose the wrong magnetic order, or give one to a crystal that really has none."], "caution": "Some of these results are doubtful; see the notes after them.", "values": {"conductivity_W_per_m_K": 2.2, "conductivity_by_axis_W_per_m_K": {"a": 2.3, "b": 1.9, "c": 2.6}, "principal_conductivities_W_per_m_K": [1.9, 2.1, 2.6], "isotopically_pure_conductivity_W_per_m_K": 2.2, "conductivity_in_100_nm_grains_W_per_m_K": 1.7, "conductivity_by_axis_within_one_100_nm_grain_W_per_m_K": {"a": 1.8, "b": 1.4, "c": 2.1}, "frequency_below_which_heat_is_carried_in_100_nm_grains_cm-1": {"50%": 52, "90%": 337}, "percent_of_heat_by_the_lowest_three_branches_in_100_nm_grains": 52, "lattice_thermal_diffusivity_mm2_per_s": 1.0, "isochoric_heat_capacity_MJ_per_m3_K": 2.21, "heat_carriers": {"median_free_path_nm": 24, "median_speed_km_per_s": 2.4, "median_lifetime_ps": 8.4, "percent_of_heat_capacity_that_carries_half_the_heat": 0.65}, "frequency_below_which_heat_is_carried_cm-1": {"50%": 43, "90%": 217}, "percent_of_heat_by_frequency_cm-1": {"0 to 100": 81, "100 to 200": 9, "200 to 300": 2, "300 to 400": 2, "400 to 500": 1, "500 to 600": 0, "600 to 700": 0, "700 to 800": 4, "over 800": 3}, "percent_of_heat_by_branch": {"1": 20, "2": 26, "3": 15, "4": 8, "5": 9, "6": 1, "7 to 84": 22}, "modes_that_carry_the_most_heat": [{"branch": 3, "at": "q = (1/9, 0, 0)", "equivalent_wavevectors": 2, "frequency_cm-1": 36, "speed_km_per_s": 4.5, "lifetime_ps": 18, "percent_of_heat": 3.5}, {"branch": 1, "at": "q = (0, 1/3, 0)", "equivalent_wavevectors": 2, "frequency_cm-1": 19, "speed_km_per_s": 2.1, "lifetime_ps": 57, "percent_of_heat": 3.4}, {"branch": 3, "at": "q = (0, 0, 1/7)", "equivalent_wavevectors": 2, "frequency_cm-1": 38, "speed_km_per_s": 4.9, "lifetime_ps": 15, "percent_of_heat": 3.4}, {"branch": 2, "at": "q = (1/9, 1/3, 0)", "equivalent_wavevectors": 4, "frequency_cm-1": 28, "speed_km_per_s": 2.4, "lifetime_ps": 31, "percent_of_heat": 3.4}, {"branch": 3, "at": "q = (1/9, 0, −1/7)", "equivalent_wavevectors": 2, "frequency_cm-1": 43, "speed_km_per_s": 4.7, "lifetime_ps": 13, "percent_of_heat": 2.9}, {"branch": 2, "at": "q = (1/9, 0, −1/7)", "equivalent_wavevectors": 2, "frequency_cm-1": 22, "speed_km_per_s": 2.7, "lifetime_ps": 36, "percent_of_heat": 2.5}, {"branch": 2, "at": "q = (0, 0, 1/7)", "equivalent_wavevectors": 2, "frequency_cm-1": 20, "speed_km_per_s": 2.8, "lifetime_ps": 31, "percent_of_heat": 2.2}, {"branch": 5, "at": "q = (0, 1/3, 1/7)", "equivalent_wavevectors": 4, "frequency_cm-1": 52, "speed_km_per_s": 3.9, "lifetime_ps": 7.6, "percent_of_heat": 2.2}], "heat_capacity_weighted_anharmonic_linewidth_percent_of_frequency": 3.2, "cubic_forces_at_classical_thermal_displacements_percent_of_harmonic": 15, "four_phonon_percent_of_heat_carrying_phonons_scattering": 20, "tunnelling_percent_of_conductivity": 15}, "structure": {"cell": {"a": 5.287, "b": 12.452, "c": 6.737, "beta": 112.89}, "sites": [["Eu", "4e", 0.1373, 0.0541, 0.2982], ["Mo", "4e", 0.424, 0.1423, 0.8699], ["O", "4e", 0.2039, 0.0636, 0.9638], ["O", "4e", 0.2673, 0.6558, 0.411], ["O", "4e", 0.3047, 0.2275, 0.2896], ["O", "4e", 0.4969, 0.071, 0.6648], ["F", "4e", 0.0387, 0.5985, 0.9554]], "relaxed_in": "r²SCAN", "starting_structure": "a calculated one from the Materials Project"}, "ground_state": {"method": "r²SCAN", "program": "dft", "energy_above_hull_meV_per_atom": 0, "magnetic_order": "ferromagnetic", "kind_of_order_is_decided_in_this_method": false}, "notes_on_the_results": {"notes": ["The direction of the lowest principal value lies along b.", "The conductivity would be 26% higher without four-phonon scattering, and unchanged in the relaxation-time approximation.", "Our own correction for the longest sound waves, which phono3py's mesh samples poorly, gives 16% of the conductivity.", "The grains' walls are taken to scatter every phonon. The conductivity in grains includes 0.34 W/(m K) of tunnelling, which was calculated again with the walls' scattering added to the modes' widths. The values by axis within one grain include tunnelling.", "Tunnelling isn't calculated again for the mean values without four-phonon scattering and with one isotope of each element, but is held at 0.34 W/(m K).", "By the fitted force constants, the lowest optical mode at Γ is 44 cm⁻¹, moving the atoms mostly along c, with 50% of its kinetic energy on Eu, 29% on Mo and 15% on O; and the lowest mode of the waves that double the cell, at q = (0, 1/2, 0), is 28 cm⁻¹, moving the atoms mostly along c, with 47% of its kinetic energy on Eu, 29% on Mo and 18% on O. Under 40 cm⁻¹ the fit can be off by tens of cm⁻¹, and can hide a weak instability. A mode can be low because its atoms are heavy, so these shares needn't show which atom is held most loosely.", "A separate calculation of its harmonic spectrum, by frozen waves, found no imaginary mode at its own wavevectors.", "The remaining notes are on the crystal's structure and ground state.", "Its Eu has a moment of about 6 μB, which marks it as trivalent, or nearly so. The real trivalent ion has no moment in its ground state, since its orbital moment, which is left out here, cancels its spin. r²SCAN also puts its one empty majority-spin 4f level at or just above the Fermi level, which closes any real gap or makes it far too narrow.", "The magnetic order is undecided, since the lowest states are too close to rank with confidence.", "The gap depends on the order: in r²SCAN and on the same k-points, another state, with opposed spins and no net moment, has a gap that is 0.09 eV wider."]}, "run_times": {"this_property": ["Drawing of randomly displaced supercells: 4 s on 4 vCPUs (AMD EPYC).", "r²SCAN single point, 74 runs (spin-polarised): from 38 s (84 atoms, 6 k-points) to 3.1 min (140 atoms, 8 k-points) on 16 vCPUs, summing to 2.1 h.", "PBEsol+U single point, 2 runs (28 atoms, 24 k-points, spin-polarised): 24 to 51 s each on 4 vCPUs.", "PBEsol+U single point (28 atoms, 96 k-points, spin-polarised): 39 s on 16 vCPUs (AMD EPYC).", "PBEsol+U search for the lowest filling of the orbitals (28 atoms, 10 k-points, spin-polarised, light settings): 7.0 min on 4 vCPUs (Intel Xeon).", "PBEsol+U relaxation (28 atoms, 24 k-points, spin-polarised, 7 steps): 32 s on 16 vCPUs (AMD EPYC).", "PBEsol+U single point with band energies, 3 runs (28 atoms, 96 k-points, spin-polarised): from 34 s (bands at 19 k-points) to 47 s (bands at 77 k-points) on 16 vCPUs (AMD EPYC), summing to 1.9 min.", "PBEsol+U DFPT permittivity and Born charges with their ground state (28 atoms, 24 k-points, spin-polarised): 9.8 min on 16 vCPUs (AMD EPYC).", "phono3py and FourPhonon, phonon Boltzmann transport with three-phonon scattering and randomly sampled four-phonon processes, after a fit of force constants to given forces (28 atoms, 189 three-phonon q-points): 8.8 min on 16 vCPUs (AMD EPYC).", "Together these used 40 vCPU-hours."]}}